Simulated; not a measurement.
{"formula": "MnTiV2O6", "space_group": "P1", "property": "magnetic ordering temperature, exchange couplings and magnons", "method": {"name": "r²SCAN linear response, with a classical Monte Carlo", "program": "The DFT code and UppASD 6.0.2"}, "notes": ["The spins are turned slightly, with all the electrons free to relax, and the energy is mapped on E = −Σ J e·e over pairs of unit vectors, so a positive J favours parallel spins.", "In a ferrimagnet the Curie–Weiss temperature describes only the susceptibility far above the transition, and says little about the transition itself.", "The response leaves out the U with which the crystal was relaxed.", "The Curie–Weiss temperature is much rougher than an ordering temperature, and can have the wrong sign where couplings compete.", "A coupling's neighbours are the number of such pairs that an atom of its first site has, on average.", "An element's sites are numbered as they come in the structure.", "The remaining notes are on the crystal's structure and ground state.", "In our tests on oxides, the gap in r²SCAN with a U missed measured ones by 0.5 eV on average, and was about as often too wide as too narrow.", "r²SCAN+U can choose the wrong magnetic order, or give one to a crystal that really has none.", "With a U, an order of the d orbitals can distort a crystal far more than it really does."], "caution": "Some of these results are doubtful; see the notes after them.", "structure": {"cell": {"a": 5.09, "b": 5.098, "c": 5.462, "alpha": 89.73, "beta": 62.58, "gamma": 60.58}, "sites": [["Mn", "1a", 0, 0, 0], ["Ti", "1a", 0.9942, 0.5055, 0.5253], ["V", "1a", 0.5825, 0.707, 0.1324], ["V", "1a", 0.5826, 0.203, 0.6313], ["O", "1a", 0.0756, 0.5893, 0.8379], ["O", "1a", 0.0921, 0.7953, 0.3506], ["O", "1a", 0.4466, 0.1263, 0.3555], ["O", "1a", 0.5, 0.9173, 0.8358], ["O", "1a", 0.7552, 0.329, 0.8288], ["O", "1a", 0.7656, 0.4395, 0.3548]], "relaxed_in": "r²SCAN+U (U = 1.7 eV on Mn, 1.4 eV on Ti and 1 eV on V)", "starting_structure": "a calculated one from the Alexandria database"}, "values": {"curie_temperature_K": 206, "mean_field_temperature_K": 306, "curie_weiss_temperature_K": -172, "model_keeps_the_order": true, "magnon_bandwidth_meV": 123, "spin_wave_stiffness_meV_Å2": 765, "exchange_stiffness_pJ_per_m": 2.9, "mean_spins_with_what_they_induce_μB": {"Mn": 4.86, "V1": 2.0, "V2": 1.85}, "chief_couplings": [{"pair": "Mn–V2", "distance_Å": 2.93, "neighbours": 1, "spins": "opposed", "J_meV": -14.5}, {"pair": "Mn–V2", "distance_Å": 3.38, "neighbours": 1, "spins": "opposed", "J_meV": -4.8}, {"pair": "Mn–V2", "distance_Å": 3.38, "neighbours": 1, "spins": "opposed", "J_meV": 2.4}, {"pair": "Mn–V2", "distance_Å": 3.48, "neighbours": 1, "spins": "opposed", "J_meV": -12.2}, {"pair": "Mn–V1", "distance_Å": 2.99, "neighbours": 1, "spins": "opposed", "J_meV": -25.2}, {"pair": "Mn–V1", "distance_Å": 3.02, "neighbours": 1, "spins": "opposed", "J_meV": -20.8}, {"pair": "Mn–V1", "distance_Å": 3.02, "neighbours": 1, "spins": "opposed", "J_meV": -3.4}, {"pair": "V1–V2", "distance_Å": 3.73, "neighbours": 1, "spins": "parallel", "J_meV": 19.3}, {"pair": "V1–V2", "distance_Å": 3.73, "neighbours": 2, "spins": "parallel", "J_meV": 3.3}, {"pair": "V1–V2", "distance_Å": 3.76, "neighbours": 1, "spins": "parallel", "J_meV": 8.0}, {"pair": "V1–V2", "distance_Å": 3.79, "neighbours": 1, "spins": "parallel", "J_meV": 6.3}, {"pair": "V1–V2", "distance_Å": 3.79, "neighbours": 1, "spins": "parallel", "J_meV": -1.4}]}, "ground_state": {"method": "r²SCAN+U", "program": "dft", "energy_above_hull_meV_per_atom": 29, "magnetic_order": "ferrimagnetic"}, "notes_on_the_results": {"notes": ["In this calculation it is an insulator, with a gap of 0.46 eV. That is judged on a k-mesh, between whose points so narrow a gap may close.", "All of one atom's couplings add up to: Mn +78.4, V1 +89.7, V2 +66.9 meV. In such a sum each counts as positive where it favours this order. The model fades them out between 7 and 14 Å, and each sum is of the faded ones, though the chief couplings are given whole. In the model, parallel spins lie 55 meV per spin above this order, with the structure held.", "In the model this order is stable against every small turn, so no spiral, canting or other order lies lower.", "The magnons are from linear spin-wave theory without anisotropy. Their stiffness is the geometric mean of three principal values that run from 550 to 1200 meV Å².", "The response is on a k-mesh of 294 points, with a smearing of 0.05 eV.", "With the same couplings, quantum spins that all had one S would have mean-field and Curie–Weiss temperatures (S + 1)/S times as large as these classical ones. But the model's moments differ in size, and if the real spins do too, no such factor holds.", "For Cr, Mn, Fe and Ni, r²SCAN's couplings are usually too strong (judging by Alaei et al., arXiv:2504.15764). Classical spins order too low, which partly hides that in the temperature.", "The remaining notes are on the crystal's structure and ground state.", "The crystal's relaxation began in space group R3 with 10 atoms in the primitive cell, and didn't keep that symmetry."]}, "run_times": {"this_property": ["r²SCAN single point (10 atoms, 168 k-points, spin-polarised, light settings): 21 s on 16 vCPUs (AMD EPYC).", "r²SCAN single point with exchange couplings (10 atoms, 294 k-points, spin-polarised): 25 min on 16 vCPUs (Intel Xeon).", "UppASD, classical Heisenberg Monte Carlo temperature scan with the model's ground state and spin waves (3 spins and 495 couplings per cell, supercells of some thousands of spins): 2.4 min on 2 vCPUs (AMD EPYC).", "Together these used 6.8 vCPU-hours."]}}